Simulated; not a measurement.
{"property": "XPS core-level shifts at a defect", "host": "zinc-blende AlAs", "formula": "AlAs", "space_group": "F-43m", "defect": "C on a site of As next to a vacancy of As", "symbol": "C_As–v_As(0)", "charge": 0, "series": ["Core-level shifts of C in zinc-blende AlAs", "Core-level shifts of the host's atoms around a guest on a site of As next to a vacancy of As in zinc-blende AlAs"], "method": "Every value is calculated by DFT, and not measured, in the plane-wave PAW program VASP 6.6.1. The cell has 216 sites, on a lattice from r²SCAN in our DFT code, with one mean-value k-point, a cutoff of 410 eV and the PAW files Al_GW, As_GW and C. The start is the lowest state of this charge in an earlier search of many sites, shapes and spins, in r²SCAN and HSE06. Its relaxation is in the meta-GGA r²SCAN, as a closed shell. That state's bonds, charges and core levels are used to choose at most three atoms, within 5.5 Å of the defect. On that structure, r²SCAN, the screened hybrid HSE06 and the GGA PBEsol give each one's binding energy as the difference of two total energies (ΔSCF), without and with a whole core hole. Its electron leaves the cell, the valence electrons relax, and the atoms and the other core electrons are held. The hole has no spin, and there is no spin–orbit coupling. Such an energy holds a constant of the PAW file, so only its shift is given, from a reference in the same supercell. Our own code aligns each cell with the perfect one by its far atoms' core levels, and takes out the potential of a charged defect's images, as Kumagai and Oba's point charges (Phys. Rev. B 89, 195205) in the crystal's calculated static permittivity. Bader charges are from critic2, with the smooth valence density summed in the whole density's basins, so they can differ from all-electron ones. The warm-ups start from neutral atoms' density, which in a charged cell draws a harmless warning from VASP's mixer (BRMIX).", "definitions": "A positive shift is to a higher binding energy. It's that between two peaks of one sample, with one Fermi level, in the limit of few defects. A defect that moves the Fermi level also moves all the peaks together, which isn't counted. A charged defect's own potential is counted, with no screening by free carriers or by a nearby defect of the other sign. The initial-state part is from the Kohn–Sham core level in the ground state, and the screening part is the rest, which is negative where the electrons screen the hole better than at the reference. The final state is the one that an SCF with a closed shell reached, and there are no satellites, widths or intensities. Few atoms lie beside a dilute defect, so a shift doesn't show that its peak could be seen. A small v is a vacancy.", "lab_check": "This method missed its lab check, whose mark was a mean miss of 25%. On 36 shifts of a host's atom with one or two known bonds changed, r²SCAN's mean miss was 0.63 eV, or 56% of the measured shifts' mean size (59% in HSE06 and 52% in PBEsol). Of the 34 that were measured at 0.3 eV or more, it gave 33 the right sign and 1 almost no shift, but it gave the smaller shift of Si–H in silicon the wrong sign. All are lines of O, C, Si, Ge or As, so no metal's line was checked, and none was measured at a lone defect in a bulk crystal. They are of the same bond at a surface, at an interface or in a film, where its strain, screening and charge differ. Our shift was too large in 13 of the 14 where our defect was charged (mostly O–H), and too small in 15 of the 22 where it was neutral. On 6 shifts between two forms of a guest, mostly in heavily doped or implanted samples, r²SCAN's mean miss was 2.55 eV (89%), with every sign right. Most of that miss is from two shifts in SiO₂ between forms of opposite charge, which it made about 2.5 times too large.", "known_error": "In our tests in r²SCAN, a cell about twice as large moved 35 shifts at 16 charged defects by a mean 0.02 eV (1.5% of their mean size) and at most 0.08, and 12 shifts at 6 neutral ones by a mean 0.04 eV (6%) and at most 0.15, at a deep defect in silicon. A cutoff of 600 eV with harder PAW files for the light elements moved 20 shifts by a mean 0.01 eV (0.7%). Like atoms' core levels in the perfect cells differ by up to 0.04 eV, and mostly by under 0.01, so a shift of under 0.1 eV means little. Searching 61 defects again, with three times the random moves, found a lower state at 7 of their 183 stable charges (4%).", "notes": ["With one k-point, atoms that should be alike beside a deep defect in silicon can differ in their places and shifts, and the most shifted of them is the one given. This host has shown the same error.", "In our tests on a few gas molecules, the frozen core of this PAW file for Al put two Al 2p shifts a mean 0.15 eV (12%) off all-electron ΔSCF's in PySCF.", "This PAW file for As freezes the shallow 3d shell that holds the hole, which can put its shifts off, above all beside O or F. "], "lines": [{"line": "C 1s", "atom": "C1", "which": "the defect's own C", "neighbours_in_r²SCAN": "4 Al at 1.95 to 2.04 Å", "Bader_charge_in_r²SCAN_e": -2.8, "against": "the line of C_As(-1) in the same crystal", "shift_eV": {"r²SCAN": 0.46, "HSE06": 0.45, "PBEsol": 0.41}, "agreement_between_methods": "The three methods agree on the sign. They span 0.05 eV, or 11% of their mean size.", "parts_in_r²SCAN_eV": {"initial_state": 0.46, "screening": 0.0}, "alignment_and_images_included_in_r²SCAN_eV": 0.19, "reference_sites_in_r²SCAN": [{"neighbours": "4 Al at 2.01 to 2.02 Å", "Bader_charge_e": -2.78}]}, {"line": "Al 2p", "atom": "Al2", "which": "the Al whose bonds the defect changes most, or one of several such, which is on or near a site of its own, 1.9 Å from the nearest part of the defect", "neighbours_in_r²SCAN": "1 C at 1.95 Å and 2 As at 2.46 Å", "Bader_charge_in_r²SCAN_e": 1.98, "against": "the line of Al in the perfect crystal", "shift_eV": {"r²SCAN": 0.48, "HSE06": 0.55, "PBEsol": 0.45}, "agreement_between_methods": "The three methods agree on the sign. They span 0.10 eV, or 20% of their mean size.", "parts_in_r²SCAN_eV": {"initial_state": 0.4, "screening": 0.08}, "alignment_and_images_included_in_r²SCAN_eV": -0.07, "reference_sites_in_r²SCAN": [{"neighbours": "4 As at 2.46 Å", "Bader_charge_e": 1.99}]}, {"line": "As 3d", "atom": "As18", "which": "of the As at and around the defect, the one with the largest initial-state shift, which is on or near a site of its own, 3.9 Å from the nearest part of the defect", "neighbours_in_r²SCAN": "4 Al at 2.46 to 2.49 Å", "Bader_charge_in_r²SCAN_e": -2.0, "against": "the line of As in the perfect crystal", "shift_eV": {"r²SCAN": 0.13, "HSE06": 0.13, "PBEsol": 0.11}, "agreement_between_methods": "The three methods agree on the sign. They span 0.02 eV, or 16% of their mean size.", "parts_in_r²SCAN_eV": {"initial_state": 0.17, "screening": -0.04}, "alignment_and_images_included_in_r²SCAN_eV": -0.07, "reference_sites_in_r²SCAN": [{"neighbours": "4 Al at 2.46 Å", "Bader_charge_e": -1.99}]}], "structure_in_r²SCAN": {"shape": "One C lies on a 4-fold site of As, with 4 Al at 1.95 to 2.04 Å. A 4-fold site of As is empty, 4.11 Å from the C.", "largest_force_eV_per_Å": 0.03, "triplet_above_the_closed_shell_at_this_structure_and_k_point_eV": 1.64, "nearest_and_most_shifted_atoms": {"columns": "atom, x, y and z (Å from the defect's middle), Bader charge (e), and initial-state shift (eV; Al 2p, As 3d and C 1s) from its own site in the perfect crystal, or for one of the defect's own atoms from its reference", "rows": ["C1 1.452 -1.451 0.013 -2.80 +0.46", "Al2 0.482 -0.481 1.398 +1.98 +0.40", "Al3 2.574 -0.233 -1.152 +2.06 -0.05", "Al4 0.233 -2.573 -1.152 +2.06 -0.05", "Al5 2.639 -2.639 1.162 +2.06 -0.08", "Al6 -2.759 2.756 1.144 +1.42 +0.46", "Al7 -2.783 0.231 -1.332 +1.49 +0.45", "Al8 -0.226 2.787 -1.336 +1.50 +0.45", "As9 -1.367 -1.318 -2.661 -1.94 +0.07", "As10 1.320 1.367 -2.662 -1.94 +0.08", "As11 4.169 -1.424 2.755 -1.99 -0.08", "As12 1.424 -4.169 2.755 -1.99 -0.08", "As13 1.367 -4.142 -2.765 -1.98 -0.11", "As14 4.143 -1.367 -2.765 -1.98 -0.11", "As15 4.189 -4.188 -0.012 -1.99 -0.10", "As16 -1.460 4.200 2.725 -1.95 +0.12", "As17 -1.373 -1.379 2.743 -2.00 +0.17", "As18 1.379 1.373 2.743 -2.00 +0.17", "Al19 2.810 -2.809 -4.231 +1.99 -0.14"]}, "references": {"C_As(-1)": "One C lies on a 4-fold site of As, with 4 Al at 2.01 to 2.02 Å."}, "primitive_cell_Å": ["2.8394 -2.8394 0.0000", "-2.8394 0.0000 -2.8393", "2.8394 2.8394 0.0000"], "supercell_matrix": [[-3, -6, -3], [-3, 0, 3], [-3, 0, -3]], "nearest_image_Å": 17}, "run_times": ["r²SCAN relaxation in VASP, with core levels and a triplet's single point, 2 runs (215 to 216 atoms): 1,531 to 1,943 s each on 16 vCPUs (AMD EPYC).", "r²SCAN relaxation of the perfect cell in VASP, with core levels (216 atoms): 523 s on 16 vCPUs (AMD EPYC).", "r²SCAN single point in VASP, and its Bader charges in critic2, 3 runs (215 to 216 atoms): 444 to 734 s each on 16 vCPUs (AMD EPYC, Intel Xeon).", "r²SCAN single points without a core hole and with each, in VASP, from a semilocal warm-up, 4 runs (215 to 216 atoms): 763 to 2,392 s each on 16 vCPUs (AMD EPYC, Intel Xeon).", "HSE06 single point without a core hole, in VASP, from a semilocal warm-up, 3 runs (215 to 216 atoms): 1,238 to 2,268 s each on 16 vCPUs (AMD EPYC).", "HSE06 single point with a core hole, in VASP, from a semilocal warm-up, 6 runs (215 to 216 atoms): 1,483 to 2,415 s each on 16 vCPUs (AMD EPYC, Intel Xeon).", "PBEsol single points without a core hole and with each, in VASP, from a semilocal warm-up, 4 runs (215 to 216 atoms): 350 to 904 s each on 16 vCPUs (AMD EPYC, Intel Xeon).", "PBEsol single point without a core hole, in VASP, from a semilocal warm-up (216 atoms): 235 s on 16 vCPUs (AMD EPYC)."]}